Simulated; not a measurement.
{"material": "amorphous Sc₀.₉La₀.₁O₀.₉₁N₀.₃₉ on GaN", "family": "amorphous insulators on GaN and silicon carbide", "design": {"channel": "GaN", "host": "Sc", "guest": "La", "share": 0.1, "nitrogen": 0.3}, "what": "one periodic stack of amorphous Sc₀.₉La₀.₁O₀.₉₁N₀.₃₉ and GaN(0001), with two interfaces", "formula": "Ga120La5Sc45H18N142O51", "method": "Quenched from the melt with the learned potential PET-MAD, and partly relaxed in r²SCAN with the channel's inner planes held. The barriers use this stack's line-up, HSE06 edges for the channel, and dielectric-dependent PBE0 edges for the vibrating glass. The channel is two mirrored halves, whose backs are capped with hydrogen and face each other across a gap.", "check_against_measurements": {"summary": "Barriers for holes were compared with 18 photoemission values from three groups, mostly of simple oxides on GaN. A change of insulator within one group's values was 0.63 eV off, against 1.03 eV for predicting no change, but among the metal oxides alone it was hardly better than predicting no change. Barriers for electrons failed the same check (1.6 eV off, no better than no change), and oxynitrides, the interface's own dipole and the other properties are unchecked.", "properties": {"barrier for holes": {"bar": "missed, with an error in a change of 0.63 eV, where 0.5 was allowed and predicting no change gives 1.03", "least_change_taken_as_resolved": "0.65 eV"}}, "failed": {"barrier for electrons": "an error in a change of 1.63 eV, against a bar of 0.50 and 1.60 for predicting no change"}}, "known_limit": "Against 12 measured cases on GaN and SiC, ten of this method's conduction edges were within about 0.8 eV, as often high as low. MgO's was about 3 eV too low, and that of an oxide of Al and Ti 1.5 eV too high. So a change in the barrier for electrons between insulators was no better than predicting none.", "caveats": ["By our own rule, a cell is partly crystallised if its cations' strongest Bragg peak is over half a perfect crystal's. Glassy ones have 0.15 to 0.4 of it, and some lie between.", "The hybrid's gaps of these glasses can miss those of real films by about 2 eV either way. Silica's is 9.9 eV against a measured 8.9 (Afanas'ev and Stesmans, 2000), and MgO's barriers on GaN are 2.3 eV for holes and 0.1 for electrons, against a measured 1.2 and 2.8 (Supardan and colleagues, 2019)."], "quench_ps": 13.8, "partly_crystallised": false, "strongest_bragg_peak_of_the_cations": 0.249, "barriers_ev": {"electrons": 1.206, "holes": -0.5}, "r2scan_gap_at_one_k_point_ev": 1.446, "largest_force_left_ev_angstrom": 0.101, "structure_from_learned_potential": {"lattice_angstrom": [[9.567, 5.524, 0.0], [-9.567, 5.524, 0.0], [0.0, 0.0, 47.458]], "sites_fractional": [["Ga", 0.999, 0.5007, 0.5911], ["Ga", 0.1658, 0.8264, 0.5903], ["Ga", 0.9971, 0.9966, 0.5943], ["Ga", 0.1641, 0.3317, 0.5905], ["Ga", 0.3367, 0.6679, 0.5935], ["Ga", 0.3274, 0.1611, 0.5907], ["Ga", 0.4958, 0.4954, 0.5794], ["Ga", 0.6711, 0.819, 0.5934], ["Ga", 0.5014, 0.0013, 0.5928], ["Ga", 0.659, 0.3401, 0.5939], ["Ga", 0.8157, 0.6709, 0.5939], ["Ga", 0.8279, 0.1657, 0.5909], ["N", 0.1687, 0.6626, 0.5774], ["N", 0.3333, 0.9965, 0.5775], ["N", 0.1617, 0.1631, 0.5779], ["N", 0.3288, 0.4986, 0.5769], ["N", 0.5071, 0.8343, 0.5798], ["N", 0.4924, 0.3259, 0.5762], ["N", 0.6599, 0.6607, 0.5728], ["N", 0.8303, 0.9966, 0.5793], ["N", 0.6637, 0.172, 0.5788], ["N", 0.8303, 0.5065, 0.5799], ["N", 0.9955, 0.8295, 0.5794], ["N", 0.9963, 0.3312, 0.5774], ["Ga", 0.1669, 0.6661, 0.5365], ["Ga", 0.3338, 0.9991, 0.5366], ["Ga", 0.1654, 0.1655, 0.5368], ["Ga", 0.3298, 0.5003, 0.5352], ["Ga", 0.5017, 0.8337, 0.5379], ["Ga", 0.4997, 0.3293, 0.535], ["Ga", 0.669, 0.6689, 0.5334], ["Ga", 0.8332, 0.9994, 0.5375], ["Ga", 0.6661, 0.1672, 0.5372], ["Ga", 0.8327, 0.5016, 0.5378], ["Ga", 0.9991, 0.8329, 0.5375], ["Ga", 0.9989, 0.3329, 0.5364], ["N", 0.0, 0.5, 0.523], ["N", 0.1667, 0.8333, 0.523], ["N", 0.0, 0.0, 0.523], ["N", 0.1667, 0.3333, 0.523], ["N", 0.3333, 0.6667, 0.523], ["N", 0.3333, 0.1667, 0.523], ["N", 0.5, 0.5, 0.523], ["N", 0.6667, 0.8333, 0.523], ["N", 0.5, 0.0, 0.523], ["N", 0.6667, 0.3333, 0.523], ["N", 0.8333, 0.6667, 0.523], ["N", 0.8333, 0.1667, 0.523], ["Ga", 0.0, 0.5, 0.4818], ["Ga", 0.1667, 0.8333, 0.4818], ["Ga", 0.0, 0.0, 0.4818], ["Ga", 0.1667, 0.3333, 0.4818], ["Ga", 0.3333, 0.6667, 0.4818], ["Ga", 0.3333, 0.1667, 0.4818], ["Ga", 0.5, 0.5, 0.4818], ["Ga", 0.6667, 0.8333, 0.4818], ["Ga", 0.5, 0.0, 0.4818], ["Ga", 0.6667, 0.3333, 0.4818], ["Ga", 0.8333, 0.6667, 0.4818], ["Ga", 0.8333, 0.1667, 0.4818], ["N", 0.1667, 0.6667, 0.4683], ["N", 0.3333, 1.0, 0.4683], ["N", 0.1667, 0.1667, 0.4683], ["N", 0.3333, 0.5, 0.4683], ["N", 0.5, 0.8333, 0.4683], ["N", 0.5, 0.3333, 0.4683], ["N", 0.6667, 0.6667, 0.4683], ["N", 0.8333, 1.0, 0.4683], ["N", 0.6667, 0.1667, 0.4683], ["N", 0.8333, 0.5, 0.4683], ["N", 0.0, 0.8333, 0.4683], ["N", 1.0, 0.3333, 0.4683], ["Ga", 0.1667, 0.6667, 0.427], ["Ga", 0.3333, 1.0, 0.427], ["Ga", 0.1667, 0.1667, 0.427], ["Ga", 0.3333, 0.5, 0.427], ["Ga", 0.5, 0.8333, 0.427], ["Ga", 0.5, 0.3333, 0.427], ["Ga", 0.6667, 0.6667, 0.427], ["Ga", 0.8333, 1.0, 0.427], ["Ga", 0.6667, 0.1667, 0.427], ["Ga", 0.8333, 0.5, 0.427], ["Ga", 0.0, 0.8333, 0.427], ["Ga", 1.0, 0.3333, 0.427], ["N", 0.0, 0.5, 0.4135], ["N", 0.1667, 0.8333, 0.4135], ["N", 0.0, 0.0, 0.4135], ["N", 0.1667, 0.3333, 0.4135], ["N", 0.3333, 0.6667, 0.4135], ["N", 0.3333, 0.1667, 0.4135], ["N", 0.5, 0.5, 0.4135], ["N", 0.6667, 0.8333, 0.4135], ["N", 0.5, 0.0, 0.4135], ["N", 0.6667, 0.3333, 0.4135], ["N", 0.8333, 0.6667, 0.4135], ["N", 0.8333, 0.1667, 0.4135], ["Ga", 0.0, 0.5, 0.3723], ["Ga", 0.1667, 0.8333, 0.3723], ["Ga", 0.0, 0.0, 0.3723], ["Ga", 0.1667, 0.3333, 0.3723], ["Ga", 0.3333, 0.6667, 0.3723], ["Ga", 0.3333, 0.1667, 0.3723], ["Ga", 0.5, 0.5, 0.3723], ["Ga", 0.6667, 0.8333, 0.3723], ["Ga", 0.5, 0.0, 0.3723], ["Ga", 0.6667, 0.3333, 0.3723], ["Ga", 0.8333, 0.6667, 0.3723], ["Ga", 0.8333, 0.1667, 0.3723], ["N", 0.1667, 0.6667, 0.3588], ["N", 0.3333, 1.0, 0.3588], ["N", 0.1667, 0.1667, 0.3588], ["N", 0.3333, 0.5, 0.3588], ["N", 0.5, 0.8333, 0.3588], ["N", 0.5, 0.3333, 0.3588], ["N", 0.6667, 0.6667, 0.3588], ["N", 0.8333, 1.0, 0.3588], ["N", 0.6667, 0.1667, 0.3588], ["N", 0.8333, 0.5, 0.3588], ["N", 0.0, 0.8333, 0.3588], ["N", 1.0, 0.3333, 0.3588], ["H", 0.3333, 1.0, 0.3373], ["H", 0.1667, 0.1667, 0.3373], ["H", 0.3333, 0.5, 0.3373], ["H", 0.5, 0.8333, 0.3373], ["H", 0.6667, 0.6667, 0.3373], ["H", 0.6667, 0.1667, 0.3373], ["H", 0.8333, 0.5, 0.3373], ["H", 0.0, 0.8333, 0.3373], ["H", 1.0, 0.3333, 0.3373], ["Ga", 0.999, 0.5026, 0.9986], ["Ga", 0.1708, 0.8367, 0.0073], ["Ga", 0.0026, 0.0039, 0.0063], ["Ga", 0.1698, 0.341, 0.999], ["Ga", 0.3335, 0.6672, 0.0013], ["Ga", 0.3361, 0.1696, 0.9992], ["Ga", 0.5036, 0.5034, 0.9985], ["Ga", 0.6651, 0.834, 0.0074], ["Ga", 0.5098, 0.0083, 0.998], ["Ga", 0.6686, 0.3384, 0.998], ["Ga", 0.8336, 0.6696, 0.9966], ["Ga", 0.8362, 0.1771, 0.9979], ["N", 0.1661, 0.6675, 0.0139], ["N", 0.3388, 0.0033, 0.0133], ["N", 0.168, 0.1716, 0.013], ["N", 0.3366, 0.5027, 0.0139], ["N", 0.4997, 0.8365, 0.0144], ["N", 0.501, 0.3362, 0.0135], ["N", 0.6699, 0.6699, 0.0141], ["N", 0.8343, 0.005, 0.0121], ["N", 0.6715, 0.1729, 0.0137], ["N", 0.8353, 0.5064, 0.0131], ["N", 0.0021, 0.8365, 0.0136], ["N", 0.0026, 0.3379, 0.0133], ["Ga", 0.1657, 0.6641, 0.0556], ["Ga", 0.3365, 0.0028, 0.0552], ["Ga", 0.1695, 0.17, 0.0551], ["Ga", 0.3344, 0.4998, 0.0546], ["Ga", 0.4981, 0.834, 0.0557], ["Ga", 0.5015, 0.3344, 0.0542], ["Ga", 0.6666, 0.6642, 0.0553], ["Ga", 0.8334, 0.0027, 0.0559], ["Ga", 0.6676, 0.1685, 0.0542], ["Ga", 0.8331, 0.4999, 0.0538], ["Ga", 0.9981, 0.8313, 0.056], ["Ga", 0.0004, 0.3342, 0.0542], ["N", 0.0, 0.5, 0.0682], ["N", 0.1667, 0.8333, 0.0682], ["N", 0.0, 0.0, 0.0682], ["N", 0.1667, 0.3333, 0.0682], ["N", 0.3333, 0.6667, 0.0682], ["N", 0.3333, 0.1667, 0.0682], ["N", 0.5, 0.5, 0.0682], ["N", 0.6667, 0.8333, 0.0682], ["N", 0.5, 0.0, 0.0682], ["N", 0.6667, 0.3333, 0.0682], ["N", 0.8333, 0.6667, 0.0682], ["N", 0.8333, 0.1667, 0.0682], ["Ga", 0.0, 0.5, 0.1094], ["Ga", 0.1667, 0.8333, 0.1094], ["Ga", 0.0, 0.0, 0.1094], ["Ga", 0.1667, 0.3333, 0.1094], ["Ga", 0.3333, 0.6667, 0.1094], ["Ga", 0.3333, 0.1667, 0.1094], ["Ga", 0.5, 0.5, 0.1094], ["Ga", 0.6667, 0.8333, 0.1094], ["Ga", 0.5, 0.0, 0.1094], ["Ga", 0.6667, 0.3333, 0.1094], ["Ga", 0.8333, 0.6667, 0.1094], ["Ga", 0.8333, 0.1667, 0.1094], ["N", 0.1667, 0.6667, 0.1229], ["N", 0.3333, 1.0, 0.1229], ["N", 0.1667, 0.1667, 0.1229], ["N", 0.3333, 0.5, 0.1229], ["N", 0.5, 0.8333, 0.1229], ["N", 0.5, 0.3333, 0.1229], ["N", 0.6667, 0.6667, 0.1229], ["N", 0.8333, 1.0, 0.1229], ["N", 0.6667, 0.1667, 0.1229], ["N", 0.8333, 0.5, 0.1229], ["N", 0.0, 0.8333, 0.1229], ["N", 1.0, 0.3333, 0.1229], ["Ga", 0.1667, 0.6667, 0.1642], ["Ga", 0.3333, 1.0, 0.1642], ["Ga", 0.1667, 0.1667, 0.1642], ["Ga", 0.3333, 0.5, 0.1642], ["Ga", 0.5, 0.8333, 0.1642], ["Ga", 0.5, 0.3333, 0.1642], ["Ga", 0.6667, 0.6667, 0.1642], ["Ga", 0.8333, 1.0, 0.1642], ["Ga", 0.6667, 0.1667, 0.1642], ["Ga", 0.8333, 0.5, 0.1642], ["Ga", 0.0, 0.8333, 0.1642], ["Ga", 1.0, 0.3333, 0.1642], ["N", 0.0, 0.5, 0.1777], ["N", 0.1667, 0.8333, 0.1777], ["N", 0.0, 0.0, 0.1777], ["N", 0.1667, 0.3333, 0.1777], ["N", 0.3333, 0.6667, 0.1777], ["N", 0.3333, 0.1667, 0.1777], ["N", 0.5, 0.5, 0.1777], ["N", 0.6667, 0.8333, 0.1777], ["N", 0.5, 0.0, 0.1777], ["N", 0.6667, 0.3333, 0.1777], ["N", 0.8333, 0.6667, 0.1777], ["N", 0.8333, 0.1667, 0.1777], ["Ga", 0.0, 0.5, 0.2189], ["Ga", 0.1667, 0.8333, 0.2189], ["Ga", 0.0, 0.0, 0.2189], ["Ga", 0.1667, 0.3333, 0.2189], ["Ga", 0.3333, 0.6667, 0.2189], ["Ga", 0.3333, 0.1667, 0.2189], ["Ga", 0.5, 0.5, 0.2189], ["Ga", 0.6667, 0.8333, 0.2189], ["Ga", 0.5, 0.0, 0.2189], ["Ga", 0.6667, 0.3333, 0.2189], ["Ga", 0.8333, 0.6667, 0.2189], ["Ga", 0.8333, 0.1667, 0.2189], ["N", 0.1667, 0.6667, 0.2324], ["N", 0.3333, 1.0, 0.2324], ["N", 0.1667, 0.1667, 0.2324], ["N", 0.3333, 0.5, 0.2324], ["N", 0.5, 0.8333, 0.2324], ["N", 0.5, 0.3333, 0.2324], ["N", 0.6667, 0.6667, 0.2324], ["N", 0.8333, 1.0, 0.2324], ["N", 0.6667, 0.1667, 0.2324], ["N", 0.8333, 0.5, 0.2324], ["N", 0.0, 0.8333, 0.2324], ["N", 1.0, 0.3333, 0.2324], ["H", 0.3333, 1.0, 0.2539], ["H", 0.1667, 0.1667, 0.2539], ["H", 0.3333, 0.5, 0.2539], ["H", 0.5, 0.8333, 0.2539], ["H", 0.6667, 0.6667, 0.2539], ["H", 0.6667, 0.1667, 0.2539], ["H", 0.8333, 0.5, 0.2539], ["H", 0.0, 0.8333, 0.2539], ["H", 1.0, 0.3333, 0.2539], ["Sc", 0.3462, 0.5228, 0.94], ["Sc", 0.934, 0.9818, 0.8153], ["O", 0.7314, 0.3633, 0.7944], ["O", 0.128, 0.0906, 0.729], ["O", 0.9553, 0.6518, 0.7898], ["N", 0.256, 0.421, 0.7378], ["N", 0.4818, 0.7941, 0.8496], ["N", 0.2975, 0.7998, 0.7908], ["Sc", 0.673, 0.6731, 0.9363], ["N", 0.105, 0.6409, 0.8367], ["Sc", 0.21, 0.34, 0.885], ["Sc", 0.4235, 0.8412, 0.9388], ["N", 0.4041, 0.2836, 0.8523], ["O", 0.8567, 0.3696, 0.9128], ["O", 0.1672, 0.8141, 0.7316], ["O", 0.317, 0.5077, 0.6829], ["O", 0.7094, 0.9309, 0.8055], ["O", 0.1998, 0.4933, 0.9086], ["O", 0.0032, 0.4852, 0.6299], ["Sc", 0.3812, 0.4381, 0.8291], ["O", 0.8281, 0.1761, 0.631], ["La", 0.9424, 0.8189, 0.7567], ["O", 0.7165, 0.5763, 0.9045], ["O", 0.8188, 0.7769, 0.8282], ["O", 0.5224, 0.8668, 0.6796], ["O", 0.0412, 0.5014, 0.729], ["Sc", 0.669, 0.0443, 0.6604], ["O", 0.3257, 0.6725, 0.9628], ["O", 0.7524, 0.4429, 0.8531], ["Sc", 0.6199, 0.8117, 0.7085], ["Sc", 0.8361, 0.5126, 0.94], ["O", 0.8761, 0.4889, 0.6836], ["O", 0.8028, 0.9717, 0.6793], ["N", 0.7862, 0.9039, 0.739], ["O", 0.5794, 0.1498, 0.8511], ["O", 0.8563, 0.1984, 0.9592], ["Sc", 0.1674, 0.9685, 0.6477], ["N", 0.4286, 0.1621, 0.7984], ["Sc", 0.0011, 0.1758, 0.6474], ["Sc", 0.9137, 0.497, 0.821], ["N", 0.5109, 0.5144, 0.959], ["O", 0.8687, 0.6205, 0.7326], ["O", 0.5077, 0.0101, 0.6327], ["O", 0.5788, 0.5783, 0.8534], ["Sc", 0.5718, 0.2258, 0.7636], ["N", 0.0525, 0.1184, 0.8469], ["N", 0.7238, 0.7306, 0.6252], ["Sc", 0.6873, 0.1789, 0.9377], ["N", 0.2609, 0.3091, 0.7936], ["O", 0.713, 0.0864, 0.8956], ["N", 0.689, 0.214, 0.6795], ["Sc", 0.608, 0.7448, 0.8247], ["N", 0.5415, 0.0098, 0.9598], ["Sc", 0.174, 0.5106, 0.6518], ["Sc", 0.0503, 0.2889, 0.8251], ["O", 0.5129, 0.3754, 0.7499], ["Sc", 0.8094, 0.3672, 0.6484], ["Sc", 0.4066, 0.4616, 0.766], ["La", 0.4976, 0.5507, 0.6499], ["O", 0.3307, 0.1636, 0.9614], ["O", 0.323, 0.1474, 0.6294], ["La", 0.6557, 0.4488, 0.7078], ["O", 0.0328, 0.2156, 0.9056], ["O", 0.4533, 0.601, 0.7997], ["O", 0.7471, 0.3367, 0.7371], ["Sc", 0.4194, 0.0738, 0.8782], ["Sc", 0.2558, 0.586, 0.7165], ["N", 0.1048, 0.9751, 0.7953], ["Sc", 0.9002, 0.0957, 0.8777], ["Sc", 0.2433, 0.1176, 0.8305], ["N", 0.6693, 0.3405, 0.9584], ["O", 0.7733, 0.8707, 0.8804], ["Sc", 0.267, 0.1374, 0.771], ["O", 0.9538, 0.1449, 0.7903], ["N", 0.638, 0.3651, 0.6328], ["Sc", 0.7759, 0.6964, 0.8666], ["Sc", 0.5903, 0.875, 0.8864], ["O", 0.523, 0.7417, 0.9206], ["Sc", 0.5405, 0.4136, 0.8825], ["La", 0.5022, 0.9713, 0.8157], ["Sc", 0.7657, 0.0348, 0.7669], ["O", 0.0257, 0.8478, 0.6836], ["O", 0.8984, 0.1949, 0.7385], ["Sc", 0.354, 0.8267, 0.6551], ["O", 0.429, 0.7491, 0.7327], ["N", 0.3517, 0.6583, 0.6327], ["Sc", 0.9067, 0.4917, 0.7606], ["O", 0.9976, 0.5068, 0.9598], ["O", 0.3995, 0.9022, 0.8993], ["Sc", 0.9404, 0.0715, 0.7129], ["N", 0.2275, 0.4548, 0.8472], ["O", 0.1773, 0.3683, 0.9608], ["N", 0.0021, 0.9964, 0.6348], ["N", 0.0406, 0.2561, 0.6872], ["Sc", 0.4794, 0.3165, 0.9423], ["O", 0.3247, 0.0034, 0.6759], ["O", 0.1909, 0.8259, 0.629], ["Sc", 0.018, 0.3544, 0.9354], ["Sc", 0.1399, 0.8107, 0.8118], ["Sc", 0.228, 0.9919, 0.7116], ["Sc", 0.3708, 0.8808, 0.7518], ["Sc", 0.0274, 0.6658, 0.7012], ["O", 0.5433, 0.2454, 0.9037], ["Sc", 0.8721, 0.3154, 0.7073], ["O", 0.8967, 0.2621, 0.8523], ["O", 0.1939, 0.666, 0.6816], ["Sc", 0.2314, 0.5992, 0.808], ["Sc", 0.0766, 0.3161, 0.7636], ["Sc", 0.5794, 0.2998, 0.8256], ["Sc", 0.848, 0.8334, 0.6599], ["La", 0.2497, 0.6695, 0.8738], ["O", 0.3872, 0.394, 0.9086], ["O", 0.3763, 0.0746, 0.7417], ["N", 0.8348, 0.6893, 0.9581], ["O", 0.1686, 0.3407, 0.6298], ["Sc", 0.2502, 0.3208, 0.7008], ["O", 0.5787, 0.0344, 0.7663], ["O", 0.2724, 0.963, 0.8472], ["N", 0.041, 0.4374, 0.7925], ["Sc", 0.4855, 0.1964, 0.6561], ["O", 0.43, 0.3223, 0.6827], ["O", 0.6533, 0.6673, 0.6877], ["Sc", 0.7596, 0.2817, 0.8761]]}, "structure_after_r2scan": {"lattice_angstrom": [[9.567, 5.524, 0.0], [-9.567, 5.524, 0.0], [0.0, 0.0, 47.458]], "sites_fractional": [["Ga", 0.9998, 0.4996, 0.5914], ["Ga", 0.1667, 0.8257, 0.5905], ["Ga", 0.999, 0.9962, 0.5944], ["Ga", 0.1638, 0.33, 0.5907], ["Ga", 0.3366, 0.6663, 0.5937], ["Ga", 0.3284, 0.1598, 0.591], ["Ga", 0.4967, 0.4947, 0.5797], ["Ga", 0.6721, 0.8182, 0.5934], ["Ga", 0.5016, 0.9998, 0.5929], ["Ga", 0.6602, 0.3386, 0.5939], ["Ga", 0.817, 0.6709, 0.5939], ["Ga", 0.8287, 0.1647, 0.5909], ["N", 0.1688, 0.6617, 0.5774], ["N", 0.334, 0.9956, 0.5775], ["N", 0.1633, 0.1628, 0.5779], ["N", 0.3293, 0.497, 0.577], ["N", 0.5072, 0.833, 0.5798], ["N", 0.4932, 0.3253, 0.5763], ["N", 0.6606, 0.6599, 0.5728], ["N", 0.8314, 0.9959, 0.5793], ["N", 0.6644, 0.1704, 0.5787], ["N", 0.8314, 0.5058, 0.5798], ["N", 0.9967, 0.829, 0.5793], ["N", 0.9967, 0.3303, 0.5774], ["Ga", 0.1669, 0.666, 0.5368], ["Ga", 0.3339, 0.999, 0.5368], ["Ga", 0.1655, 0.1654, 0.537], ["Ga", 0.3297, 0.5002, 0.5355], ["Ga", 0.5018, 0.8337, 0.5381], ["Ga", 0.4996, 0.3291, 0.5352], ["Ga", 0.669, 0.6689, 0.5336], ["Ga", 0.8334, 0.9994, 0.5377], ["Ga", 0.6661, 0.167, 0.5374], ["Ga", 0.8331, 0.5018, 0.538], ["Ga", 0.9993, 0.8329, 0.5377], ["Ga", 0.999, 0.3329, 0.5366], ["N", 0.0, 0.5, 0.523], ["N", 0.1667, 0.8333, 0.523], ["N", 0.0, 0.0, 0.523], ["N", 0.1667, 0.3333, 0.523], ["N", 0.3333, 0.6667, 0.523], ["N", 0.3333, 0.1667, 0.523], ["N", 0.5, 0.5, 0.523], ["N", 0.6667, 0.8333, 0.523], ["N", 0.5, 0.0, 0.523], ["N", 0.6667, 0.3333, 0.523], ["N", 0.8333, 0.6667, 0.523], ["N", 0.8333, 0.1667, 0.523], ["Ga", 0.0, 0.5, 0.4818], ["Ga", 0.1667, 0.8333, 0.4818], ["Ga", 0.0, 0.0, 0.4818], ["Ga", 0.1667, 0.3333, 0.4818], ["Ga", 0.3333, 0.6667, 0.4818], ["Ga", 0.3333, 0.1667, 0.4818], ["Ga", 0.5, 0.5, 0.4818], ["Ga", 0.6667, 0.8333, 0.4818], ["Ga", 0.5, 0.0, 0.4818], ["Ga", 0.6667, 0.3333, 0.4818], ["Ga", 0.8333, 0.6667, 0.4818], ["Ga", 0.8333, 0.1667, 0.4818], ["N", 0.1667, 0.6667, 0.4683], ["N", 0.3333, 1.0, 0.4683], ["N", 0.1667, 0.1667, 0.4683], ["N", 0.3333, 0.5, 0.4683], ["N", 0.5, 0.8333, 0.4683], ["N", 0.5, 0.3333, 0.4683], ["N", 0.6667, 0.6667, 0.4683], ["N", 0.8333, 1.0, 0.4683], ["N", 0.6667, 0.1667, 0.4683], ["N", 0.8333, 0.5, 0.4683], ["N", 0.0, 0.8333, 0.4683], ["N", 1.0, 0.3333, 0.4683], ["Ga", 0.1667, 0.6667, 0.427], ["Ga", 0.3333, 1.0, 0.427], ["Ga", 0.1667, 0.1667, 0.427], ["Ga", 0.3333, 0.5, 0.427], ["Ga", 0.5, 0.8333, 0.427], ["Ga", 0.5, 0.3333, 0.427], ["Ga", 0.6667, 0.6667, 0.427], ["Ga", 0.8333, 1.0, 0.427], ["Ga", 0.6667, 0.1667, 0.427], ["Ga", 0.8333, 0.5, 0.427], ["Ga", 0.0, 0.8333, 0.427], ["Ga", 1.0, 0.3333, 0.427], ["N", 0.0, 0.5, 0.4135], ["N", 0.1667, 0.8333, 0.4135], ["N", 0.0, 0.0, 0.4135], ["N", 0.1667, 0.3333, 0.4135], ["N", 0.3333, 0.6667, 0.4135], ["N", 0.3333, 0.1667, 0.4135], ["N", 0.5, 0.5, 0.4135], ["N", 0.6667, 0.8333, 0.4135], ["N", 0.5, 0.0, 0.4135], ["N", 0.6667, 0.3333, 0.4135], ["N", 0.8333, 0.6667, 0.4135], ["N", 0.8333, 0.1667, 0.4135], ["Ga", 0.0, 0.5, 0.3723], ["Ga", 0.1667, 0.8333, 0.3723], ["Ga", 0.0, 0.0, 0.3723], ["Ga", 0.1667, 0.3333, 0.3723], ["Ga", 0.3333, 0.6667, 0.3723], ["Ga", 0.3333, 0.1667, 0.3723], ["Ga", 0.5, 0.5, 0.3723], ["Ga", 0.6667, 0.8333, 0.3723], ["Ga", 0.5, 0.0, 0.3723], ["Ga", 0.6667, 0.3333, 0.3723], ["Ga", 0.8333, 0.6667, 0.3723], ["Ga", 0.8333, 0.1667, 0.3723], ["N", 0.1667, 0.6667, 0.3588], ["N", 0.3333, 1.0, 0.3588], ["N", 0.1667, 0.1667, 0.3588], ["N", 0.3333, 0.5, 0.3588], ["N", 0.5, 0.8333, 0.3588], ["N", 0.5, 0.3333, 0.3588], ["N", 0.6667, 0.6667, 0.3588], ["N", 0.8333, 1.0, 0.3588], ["N", 0.6667, 0.1667, 0.3588], ["N", 0.8333, 0.5, 0.3588], ["N", 0.0, 0.8333, 0.3588], ["N", 1.0, 0.3333, 0.3588], ["H", 0.3333, 1.0, 0.3373], ["H", 0.1667, 0.1667, 0.3373], ["H", 0.3333, 0.5, 0.3373], ["H", 0.5, 0.8333, 0.3373], ["H", 0.6667, 0.6667, 0.3373], ["H", 0.6667, 0.1667, 0.3373], ["H", 0.8333, 0.5, 0.3373], ["H", 0.0, 0.8333, 0.3373], ["H", 1.0, 0.3333, 0.3373], ["Ga", 0.9993, 0.5022, 0.9981], ["Ga", 0.1709, 0.8364, 0.0068], ["Ga", 0.003, 0.0036, 0.0055], ["Ga", 0.1701, 0.3408, 0.9988], ["Ga", 0.3337, 0.6664, 0.001], ["Ga", 0.3365, 0.1694, 0.9991], ["Ga", 0.5042, 0.5027, 0.998], ["Ga", 0.6653, 0.8338, 0.0065], ["Ga", 0.5107, 0.0073, 0.9977], ["Ga", 0.6689, 0.3374, 0.9977], ["Ga", 0.8339, 0.669, 0.9962], ["Ga", 0.8368, 0.177, 0.9976], ["N", 0.1664, 0.6674, 0.0138], ["N", 0.3392, 0.0028, 0.0132], ["N", 0.1682, 0.1712, 0.013], ["N", 0.3373, 0.5025, 0.0138], ["N", 0.4998, 0.8354, 0.0144], ["N", 0.5016, 0.3356, 0.0135], ["N", 0.6705, 0.6699, 0.014], ["N", 0.835, 0.0049, 0.0123], ["N", 0.6722, 0.1723, 0.0136], ["N", 0.8358, 0.5057, 0.0129], ["N", 0.0024, 0.8364, 0.0136], ["N", 0.0032, 0.338, 0.0132], ["Ga", 0.1656, 0.664, 0.0552], ["Ga", 0.3366, 0.0027, 0.0548], ["Ga", 0.1693, 0.17, 0.0548], ["Ga", 0.3345, 0.4998, 0.0543], ["Ga", 0.4982, 0.8339, 0.0553], ["Ga", 0.5016, 0.3345, 0.0539], ["Ga", 0.6665, 0.6643, 0.0549], ["Ga", 0.8333, 0.0027, 0.0554], ["Ga", 0.6677, 0.1687, 0.0539], ["Ga", 0.8331, 0.4998, 0.0535], ["Ga", 0.998, 0.8314, 0.0556], ["Ga", 0.0004, 0.3343, 0.0539], ["N", 0.0, 0.5, 0.0682], ["N", 0.1667, 0.8333, 0.0682], ["N", 0.0, 0.0, 0.0682], ["N", 0.1667, 0.3333, 0.0682], ["N", 0.3333, 0.6667, 0.0682], ["N", 0.3333, 0.1667, 0.0682], ["N", 0.5, 0.5, 0.0682], ["N", 0.6667, 0.8333, 0.0682], ["N", 0.5, 0.0, 0.0682], ["N", 0.6667, 0.3333, 0.0682], ["N", 0.8333, 0.6667, 0.0682], ["N", 0.8333, 0.1667, 0.0682], ["Ga", 0.0, 0.5, 0.1094], ["Ga", 0.1667, 0.8333, 0.1094], ["Ga", 0.0, 0.0, 0.1094], ["Ga", 0.1667, 0.3333, 0.1094], ["Ga", 0.3333, 0.6667, 0.1094], ["Ga", 0.3333, 0.1667, 0.1094], ["Ga", 0.5, 0.5, 0.1094], ["Ga", 0.6667, 0.8333, 0.1094], ["Ga", 0.5, 0.0, 0.1094], ["Ga", 0.6667, 0.3333, 0.1094], ["Ga", 0.8333, 0.6667, 0.1094], ["Ga", 0.8333, 0.1667, 0.1094], ["N", 0.1667, 0.6667, 0.1229], ["N", 0.3333, 1.0, 0.1229], ["N", 0.1667, 0.1667, 0.1229], ["N", 0.3333, 0.5, 0.1229], ["N", 0.5, 0.8333, 0.1229], ["N", 0.5, 0.3333, 0.1229], ["N", 0.6667, 0.6667, 0.1229], ["N", 0.8333, 1.0, 0.1229], ["N", 0.6667, 0.1667, 0.1229], ["N", 0.8333, 0.5, 0.1229], ["N", 0.0, 0.8333, 0.1229], ["N", 1.0, 0.3333, 0.1229], ["Ga", 0.1667, 0.6667, 0.1642], ["Ga", 0.3333, 1.0, 0.1642], ["Ga", 0.1667, 0.1667, 0.1642], ["Ga", 0.3333, 0.5, 0.1642], ["Ga", 0.5, 0.8333, 0.1642], ["Ga", 0.5, 0.3333, 0.1642], ["Ga", 0.6667, 0.6667, 0.1642], ["Ga", 0.8333, 1.0, 0.1642], ["Ga", 0.6667, 0.1667, 0.1642], ["Ga", 0.8333, 0.5, 0.1642], ["Ga", 0.0, 0.8333, 0.1642], ["Ga", 1.0, 0.3333, 0.1642], ["N", 0.0, 0.5, 0.1777], ["N", 0.1667, 0.8333, 0.1777], ["N", 0.0, 0.0, 0.1777], ["N", 0.1667, 0.3333, 0.1777], ["N", 0.3333, 0.6667, 0.1777], ["N", 0.3333, 0.1667, 0.1777], ["N", 0.5, 0.5, 0.1777], ["N", 0.6667, 0.8333, 0.1777], ["N", 0.5, 0.0, 0.1777], ["N", 0.6667, 0.3333, 0.1777], ["N", 0.8333, 0.6667, 0.1777], ["N", 0.8333, 0.1667, 0.1777], ["Ga", 0.0, 0.5, 0.2189], ["Ga", 0.1667, 0.8333, 0.2189], ["Ga", 0.0, 0.0, 0.2189], ["Ga", 0.1667, 0.3333, 0.2189], ["Ga", 0.3333, 0.6667, 0.2189], ["Ga", 0.3333, 0.1667, 0.2189], ["Ga", 0.5, 0.5, 0.2189], ["Ga", 0.6667, 0.8333, 0.2189], ["Ga", 0.5, 0.0, 0.2189], ["Ga", 0.6667, 0.3333, 0.2189], ["Ga", 0.8333, 0.6667, 0.2189], ["Ga", 0.8333, 0.1667, 0.2189], ["N", 0.1667, 0.6667, 0.2324], ["N", 0.3333, 1.0, 0.2324], ["N", 0.1667, 0.1667, 0.2324], ["N", 0.3333, 0.5, 0.2324], ["N", 0.5, 0.8333, 0.2324], ["N", 0.5, 0.3333, 0.2324], ["N", 0.6667, 0.6667, 0.2324], ["N", 0.8333, 1.0, 0.2324], ["N", 0.6667, 0.1667, 0.2324], ["N", 0.8333, 0.5, 0.2324], ["N", 0.0, 0.8333, 0.2324], ["N", 1.0, 0.3333, 0.2324], ["H", 0.3333, 1.0, 0.2539], ["H", 0.1667, 0.1667, 0.2539], ["H", 0.3333, 0.5, 0.2539], ["H", 0.5, 0.8333, 0.2539], ["H", 0.6667, 0.6667, 0.2539], ["H", 0.6667, 0.1667, 0.2539], ["H", 0.8333, 0.5, 0.2539], ["H", 0.0, 0.8333, 0.2539], ["H", 1.0, 0.3333, 0.2539], ["Sc", 0.3475, 0.5194, 0.9395], ["Sc", 0.9365, 0.9777, 0.8159], ["O", 0.7345, 0.3602, 0.7947], ["O", 0.1359, 0.0948, 0.7281], ["O", 0.9582, 0.6487, 0.7904], ["N", 0.2581, 0.4205, 0.7384], ["N", 0.4894, 0.7926, 0.8502], ["N", 0.3012, 0.796, 0.7908], ["Sc", 0.6759, 0.6717, 0.9352], ["N", 0.1099, 0.6378, 0.8368], ["Sc", 0.2124, 0.3326, 0.885], ["Sc", 0.4246, 0.8366, 0.9386], ["N", 0.4051, 0.2788, 0.853], ["O", 0.8566, 0.3652, 0.9133], ["O", 0.172, 0.8126, 0.7316], ["O", 0.3189, 0.5056, 0.6833], ["O", 0.7123, 0.9235, 0.8051], ["O", 0.2002, 0.4872, 0.9087], ["O", 0.0043, 0.4835, 0.63], ["Sc", 0.3839, 0.4342, 0.8294], ["O", 0.8284, 0.1739, 0.6308], ["La", 0.9453, 0.8157, 0.7571], ["O", 0.7201, 0.5698, 0.9053], ["O", 0.8227, 0.7732, 0.8291], ["O", 0.5261, 0.8623, 0.6788], ["O", 0.0433, 0.5017, 0.7286], ["Sc", 0.6702, 0.0425, 0.6603], ["O", 0.325, 0.6697, 0.9628], ["O", 0.7548, 0.4391, 0.8538], ["Sc", 0.6219, 0.8099, 0.7089], ["Sc", 0.836, 0.5095, 0.9395], ["O", 0.8776, 0.4876, 0.6837], ["O", 0.8103, 0.9764, 0.6786], ["N", 0.7903, 0.9021, 0.7387], ["O", 0.583, 0.1464, 0.8513], ["O", 0.8565, 0.1948, 0.9592], ["Sc", 0.1696, 0.9665, 0.6482], ["N", 0.4323, 0.161, 0.7989], ["Sc", 0.9983, 0.1704, 0.6482], ["Sc", 0.9173, 0.496, 0.8211], ["N", 0.5138, 0.5126, 0.9588], ["O", 0.8721, 0.6179, 0.7331], ["O", 0.5092, 0.0064, 0.6325], ["O", 0.5816, 0.5723, 0.8535], ["Sc", 0.5758, 0.223, 0.7639], ["N", 0.0553, 0.1147, 0.8478], ["N", 0.7269, 0.7308, 0.6251], ["Sc", 0.6873, 0.1754, 0.9372], ["N", 0.2632, 0.3065, 0.7939], ["O", 0.7155, 0.0827, 0.8966], ["N", 0.6911, 0.2132, 0.6796], ["Sc", 0.6105, 0.7393, 0.8251], ["N", 0.5433, 0.0049, 0.9598], ["Sc", 0.1736, 0.5052, 0.6523], ["Sc", 0.0515, 0.2841, 0.826], ["O", 0.5138, 0.3721, 0.7502], ["Sc", 0.8108, 0.3652, 0.6486], ["Sc", 0.4086, 0.4594, 0.7665], ["La", 0.501, 0.5526, 0.651], ["O", 0.3297, 0.1622, 0.9615], ["O", 0.3252, 0.1446, 0.6294], ["La", 0.6591, 0.4469, 0.7085], ["O", 0.0351, 0.2107, 0.9064], ["O", 0.4536, 0.5977, 0.8001], ["O", 0.7505, 0.3339, 0.7375], ["Sc", 0.4219, 0.069, 0.8779], ["Sc", 0.2577, 0.5849, 0.7166], ["N", 0.109, 0.9738, 0.7954], ["Sc", 0.9032, 0.0892, 0.8786], ["Sc", 0.2471, 0.1143, 0.8304], ["N", 0.6697, 0.3381, 0.9583], ["O", 0.7743, 0.8614, 0.8824], ["Sc", 0.2724, 0.1371, 0.7711], ["O", 0.9553, 0.141, 0.7913], ["N", 0.6395, 0.362, 0.6327], ["Sc", 0.7786, 0.6897, 0.8667], ["Sc", 0.5937, 0.8715, 0.8871], ["O", 0.5241, 0.7362, 0.9214], ["Sc", 0.5441, 0.4077, 0.8825], ["La", 0.5069, 0.9671, 0.8157], ["Sc", 0.7693, 0.0322, 0.7672], ["O", 0.029, 0.8474, 0.6838], ["O", 0.9027, 0.193, 0.739], ["Sc", 0.3552, 0.8234, 0.6554], ["O", 0.4332, 0.749, 0.7322], ["N", 0.3508, 0.6539, 0.6327], ["Sc", 0.9105, 0.4884, 0.7611], ["O", 0.9977, 0.5056, 0.9596], ["O", 0.4039, 0.8983, 0.8994], ["Sc", 0.9447, 0.0714, 0.7131], ["N", 0.2301, 0.4499, 0.8477], ["O", 0.1786, 0.3665, 0.9608], ["N", 0.0043, 0.9939, 0.6347], ["N", 0.0443, 0.2582, 0.6874], ["Sc", 0.4795, 0.3136, 0.9418], ["O", 0.3283, 0.0009, 0.676], ["O", 0.1919, 0.8246, 0.6289], ["Sc", 0.0195, 0.3503, 0.9348], ["Sc", 0.1447, 0.8082, 0.8121], ["Sc", 0.2331, 0.9908, 0.7118], ["Sc", 0.3755, 0.8797, 0.7518], ["Sc", 0.0298, 0.6636, 0.7015], ["O", 0.5448, 0.2392, 0.9043], ["Sc", 0.8775, 0.3148, 0.7077], ["O", 0.8981, 0.2532, 0.8534], ["O", 0.1958, 0.6636, 0.6814], ["Sc", 0.2357, 0.5952, 0.8074], ["Sc", 0.0806, 0.3105, 0.7647], ["Sc", 0.5833, 0.2968, 0.8257], ["Sc", 0.8504, 0.8326, 0.6604], ["La", 0.2538, 0.6644, 0.8733], ["O", 0.3908, 0.3907, 0.9089], ["O", 0.3813, 0.0737, 0.7419], ["N", 0.8378, 0.6898, 0.9579], ["O", 0.1644, 0.3354, 0.6297], ["Sc", 0.2537, 0.3192, 0.7018], ["O", 0.5827, 0.0329, 0.7667], ["O", 0.2763, 0.9596, 0.8472], ["N", 0.0431, 0.4341, 0.7927], ["Sc", 0.4864, 0.1959, 0.6568], ["O", 0.4334, 0.3215, 0.6827], ["O", 0.6593, 0.6689, 0.6877], ["Sc", 0.7621, 0.2764, 0.8762]]}, "definitions": "The barrier for holes is the channel's valence edge less the insulator's, and that for electrons is the insulator's conduction edge less the channel's. By our own rule, the glass's valence edge passes over one filled level for every 20 anions, which in oxides usually puts it 0.2 to 0.7 eV under the highest, and with nitrogen can put it further. Its conduction edge passes over up to as many empty levels that are spread over fewer than ten atoms.", "run_times": ["r²SCAN and HSE06 on the channel's crystal (4 atoms): 11 s on 16 vCPUs (Intel Xeon).", "melt, quench and vibrations of the glass with PET-MAD, 6 runs (106 atoms): 1,883 to 1,983 s each on 4 vCPUs (AMD EPYC).", "r²SCAN relaxation of the glass in the DFT code, 6 runs (106 atoms): 200 to 492 s each on 16 vCPUs (AMD EPYC, Intel Xeon).", "levels of the glass in the DFT code, once with HSE06 and twice with dielectric-dependent PBE0, 6 runs (106 atoms): 253 to 581 s each on 16 vCPUs (AMD EPYC, Intel Xeon).", "melt and quench of the insulator on the channel with PET-MAD, 10 runs (291 atoms): 718 to 1,603 s each on 16 vCPUs (AMD EPYC, Intel Xeon).", "r²SCAN relaxation of the stack in the DFT code, 10 runs (381 atoms): 400 to 1,155 s each on 16 vCPUs (AMD EPYC, Intel Xeon)."]}